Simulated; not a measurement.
{"formula": "RbAg7Br12", "space_group": "Im-3", "property": "relaxed structure and formation energy", "method": {"name": "r²SCAN+rVV10", "program": "dft", "known_error": "On compounds with a large volume per atom in our tests, it missed measured formation enthalpies by 0.06 eV per atom and volumes by 1.7% on average. Its competing phases and elements may have used any of our builds. Put on one zero, their energies agreed within 0.13 meV per atom in nine of ten, but about one magnetic run in fifty ended in another state."}, "notes": ["A learned potential took the relaxation's first steps, and DFT finished it. No distortion of lower symmetry was looked for, except any that an order of spins or orbitals brings, so the crystal may be unstable against one.", "The hull is built from a list of measured and predicted phases of these elements, in the same method. Most of those were relaxed by a learned potential and then loosely by DFT, which in a few left the potential's cell as it was.", "In our tests the cohesive energies of 22 transition metals missed by 0.4 eV per atom on average, and a compound carries its elements' errors in proportion.", "The states at the Fermi level are averaged over about 0.1 eV.", "A label such as Ag1 counts that element's sites, in the structure's order.", "The formation energy is relative to bcc Rb, fcc Ag and solid Br₂.", "Our list of phases has no other structure of this formula, so none was compared.", "Without a U, r²SCAN+rVV10 can turn an insulating oxide or halide with moments into a metal.", "r²SCAN+rVV10 can give a metal moments that are too large, or that the real one lacks, and can choose the wrong order."], "caution": "Some of these results are doubtful; see the notes after them.", "values": {"formation_energy_eV_per_atom": -0.527, "energy_above_hull_meV_per_atom": 13, "cohesive_energy_eV_per_atom": 2.57, "band_gap_eV": 0.0, "states_at_fermi_level_per_eV_per_atom": 0.82, "unenhanced_sommerfeld_coefficient_mJ_per_K2_per_mol_of_atoms": 1.93, "density_g_per_cm3": 5.58, "volume_Å3_per_atom": 26.79, "magnetic_order": "ferromagnetic", "kind_of_order_is_decided_in_this_method": false, "net_moment_μB_per_formula_unit": 1.16, "dimensions_of_bonding": 3, "is_polar": false, "nearest_neighbours_Å": {"Ag–Br": 2.66, "Rb–Br": 3.69}, "neighbours": {"Rb": "12 Br at 3.69 Å [RbBr₁₂ icosahedron]", "Ag1": "4 Br at 2.66 Å [AgBr₄ square]", "Ag2": "6 Br at 2.73 Å [AgBr₆ octahedron]", "Br": "3 Ag (1 at 2.66 and 2 at 2.73 Å) and 1 Rb at 3.69 Å"}, "lowest_mixture_of_other_formulas": [{"formula": "Ag3Br4", "space_group": "C2/m", "share_of_atoms": 0.7, "formation_energy_eV_per_atom": -0.397, "structure_is_by_analogy": true}, {"formula": "RbAgBr3", "space_group": "P4mm", "share_of_atoms": 0.25, "formation_energy_eV_per_atom": -1.043, "structure_is_from": "the Materials Project"}, {"formula": "Br2", "share_of_atoms": 0.05}], "energy_above_that_mixture_meV_per_atom": 13}, "structure": {"cell": {"a": 10.233}, "sites": [["Rb", "2a", 0, 0, 0], ["Ag", "6b", 0, 0.5, 0.5], ["Ag", "8c", 0.25, 0.25, 0.25], ["Br", "24g", 0, 0.1804, 0.3124]], "relaxed_in": "r²SCAN+rVV10", "before_relaxation": {"source": "a calculated one from the Alexandria database", "space_group": "Im-3", "cell": {"a": 10.455}, "sites": [["Rb", "2a", 0, 0, 0], ["Ag", "6b", 0, 0.5, 0.5], ["Ag", "8c", 0.25, 0.25, 0.25], ["Br", "24g", 0, 0.177, 0.3148]]}}, "notes_on_the_results": {"notes": ["Through its 4 Br, Ag1 shares corners with 8 Ag (Ag–Br–Ag 110°). Through its 6 Br, Ag2 shares corners with 12 Ag (Ag–Br–Ag 110 to 139°). That count leaves out Rb.", "The relaxed crystal is itself among the listed phases, one from Alexandria.", "The magnetic order is undecided, since the lowest states are too close to rank with confidence."]}, "run_times": {"relaxation_and_ground_state": ["The learned potential PET-MAD, first guess at the structure, which DFT may not use (20 atoms): 14 s on 4 vCPUs (AMD EPYC).", "r²SCAN+rVV10 single point, 4 runs (20 atoms): from 16 s (32 k-points, light settings) to 39 s (32 k-points, spin-polarised, light settings) on 4 vCPUs (Intel Xeon), summing to 1.9 min.", "r²SCAN+rVV10 single point, 7 runs: from 20 s (20 atoms, 6×6×6 k-mesh) to 97 s (40 atoms, 16 k-points, spin-polarised, light settings) on 16 vCPUs (Intel Xeon), summing to 4.2 min.", "r²SCAN+rVV10 relaxation (20 atoms, 5×5×5 k-mesh, spin-polarised, 7 steps): 32 s on 16 vCPUs (Intel Xeon).", "r²SCAN+rVV10 single point with band energies, 2 runs (20 atoms, 6×6×6 k-mesh, spin-polarised): 28 s (bands at 2 k-points) and 35 s (bands at 35 k-points) on 16 vCPUs (Intel Xeon).", "Together these used 1.7 vCPU-hours."]}}